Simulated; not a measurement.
{"formula": "C16H16BrNO", "space_group": "P2_1", "property": "electric field gradients and quadrupole couplings", "method": {"name": "r²SCAN+rVV10", "program": "dft", "known_error": "In our tests on 74 crystals, 83 quadrupole couplings of various elements lay typically 10% from the measured ones, and within 25% four times in five, though small ones can be far off."}, "notes": ["The gradients are for atoms at rest. Vzz is the tensor's principal value of largest size. A coupling is the size of eQVzz/h, for the isotope's tabulated quadrupole moment Q (Stone, IAEA, INDC(NDS)-0833, 2021). A site's number counts its element's sites in the structure's order.", "Our tests had no ²H, and no ¹⁴N in a molecule. Where water or a CH₃, NH₃ or NH₄ group turns, a measured coupling is an average, and can be far smaller.", "The remaining notes are on the crystal's structure and ground state.", "In a crystal of molecules, the gap in r²SCAN+rVV10 was typically 35 to 45% narrower than by G₀W₀ in our tests."], "caution": "Some of these results are doubtful; see the notes after them.", "values": {"sites": {"C1": {"Vzz_1e21_V_per_m2": 2.93, "asymmetry": 0.3}, "C2": {"Vzz_1e21_V_per_m2": 3.58, "asymmetry": 0.66}, "C3": {"Vzz_1e21_V_per_m2": 2.75, "asymmetry": 0.16}, "C4": {"Vzz_1e21_V_per_m2": 2.92, "asymmetry": 0.09}, "C5": {"Vzz_1e21_V_per_m2": -0.76, "asymmetry": 0.91}, "C6": {"Vzz_1e21_V_per_m2": -0.81, "asymmetry": 0.76}, "C7": {"Vzz_1e21_V_per_m2": 3.01, "asymmetry": 0.13}, "C8": {"Vzz_1e21_V_per_m2": 2.95, "asymmetry": 0.21}, "C9": {"Vzz_1e21_V_per_m2": 2.94, "asymmetry": 0.11}, "C10": {"Vzz_1e21_V_per_m2": -2.92, "asymmetry": 0.2}, "C11": {"Vzz_1e21_V_per_m2": -3.2, "asymmetry": 0.74}, "C12": {"Vzz_1e21_V_per_m2": 0.74, "asymmetry": 0.37}, "C13": {"Vzz_1e21_V_per_m2": 2.54, "asymmetry": 0.34}, "C14": {"Vzz_1e21_V_per_m2": 2.69, "asymmetry": 0.19}, "C15": {"Vzz_1e21_V_per_m2": 2.28, "asymmetry": 0.21}, "C16": {"Vzz_1e21_V_per_m2": 2.59, "asymmetry": 0.15}, "H1": {"Vzz_1e21_V_per_m2": 2.84, "asymmetry": 0.07, "isotope": "2H", "quadrupole_coupling_size_MHz": 0.196, "highest_NQR_line_MHz": 0.15}, "H2": {"Vzz_1e21_V_per_m2": 2.83, "asymmetry": 0.07, "isotope": "2H", "quadrupole_coupling_size_MHz": 0.196, "highest_NQR_line_MHz": 0.15}, "H3": {"Vzz_1e21_V_per_m2": 3.08, "asymmetry": 0.23, "isotope": "2H", "quadrupole_coupling_size_MHz": 0.213, "highest_NQR_line_MHz": 0.172}, "H4": {"Vzz_1e21_V_per_m2": 2.73, "asymmetry": 0.05, "isotope": "2H", "quadrupole_coupling_size_MHz": 0.189, "highest_NQR_line_MHz": 0.144}, "H5": {"Vzz_1e21_V_per_m2": 2.65, "asymmetry": 0.03, "isotope": "2H", "quadrupole_coupling_size_MHz": 0.183, "highest_NQR_line_MHz": 0.139}, "H6": {"Vzz_1e21_V_per_m2": 2.88, "asymmetry": 0.05, "isotope": "2H", "quadrupole_coupling_size_MHz": 0.199, "highest_NQR_line_MHz": 0.152}, "H7": {"Vzz_1e21_V_per_m2": 2.72, "asymmetry": 0.02, "isotope": "2H", "quadrupole_coupling_size_MHz": 0.188, "highest_NQR_line_MHz": 0.142}, "H8": {"Vzz_1e21_V_per_m2": 2.93, "asymmetry": 0.05, "isotope": "2H", "quadrupole_coupling_size_MHz": 0.202, "highest_NQR_line_MHz": 0.154}, "H9": {"Vzz_1e21_V_per_m2": 2.89, "asymmetry": 0.06, "isotope": "2H", "quadrupole_coupling_size_MHz": 0.2, "highest_NQR_line_MHz": 0.153}, "H10": {"Vzz_1e21_V_per_m2": 2.86, "asymmetry": 0.08, "isotope": "2H", "quadrupole_coupling_size_MHz": 0.198, "highest_NQR_line_MHz": 0.152}, "H11": {"Vzz_1e21_V_per_m2": 2.8, "asymmetry": 0.03, "isotope": "2H", "quadrupole_coupling_size_MHz": 0.193, "highest_NQR_line_MHz": 0.146}, "H12": {"Vzz_1e21_V_per_m2": 2.84, "asymmetry": 0.03, "isotope": "2H", "quadrupole_coupling_size_MHz": 0.197, "highest_NQR_line_MHz": 0.149}, "H13": {"Vzz_1e21_V_per_m2": 2.86, "asymmetry": 0.08, "isotope": "2H", "quadrupole_coupling_size_MHz": 0.198, "highest_NQR_line_MHz": 0.152}, "H14": {"Vzz_1e21_V_per_m2": 2.84, "asymmetry": 0.07, "isotope": "2H", "quadrupole_coupling_size_MHz": 0.196, "highest_NQR_line_MHz": 0.15}, "H15": {"Vzz_1e21_V_per_m2": 2.89, "asymmetry": 0.06, "isotope": "2H", "quadrupole_coupling_size_MHz": 0.2, "highest_NQR_line_MHz": 0.153}, "H16": {"Vzz_1e21_V_per_m2": 2.8, "asymmetry": 0.03, "isotope": "2H", "quadrupole_coupling_size_MHz": 0.193, "highest_NQR_line_MHz": 0.146}, "O": {"Vzz_1e21_V_per_m2": -14.9, "asymmetry": 0.28, "isotope": "17O", "quadrupole_coupling_size_MHz": 9.24, "highest_NQR_line_MHz": 2.73}, "N": {"Vzz_1e21_V_per_m2": -6.52, "asymmetry": 0.41, "isotope": "14N", "quadrupole_coupling_size_MHz": 3.22, "highest_NQR_line_MHz": 2.74}, "Br": {"Vzz_1e21_V_per_m2": 74.9, "asymmetry": 0.08, "Vzz_axis": "towards a neighbouring C", "isotope": "79Br", "quadrupole_coupling_size_MHz": 559, "highest_NQR_line_MHz": 280}}}, "structure": {"cell": {"a": 6.682, "b": 9.632, "c": 10.451, "beta": 93.75}, "sites": [["C", "2a", 0.0222, 0, 0.3292], ["C", "2a", 0.0198, 0.9652, 0.03], ["C", "2a", 0.079, 0.1389, 0.3442], ["C", "2a", 0.1185, 0.9011, 0.409], ["C", "2a", 0.1494, 0.5204, 0.8962], ["C", "2a", 0.1526, 0.4572, 0.7615], ["C", "2a", 0.2262, 0.1774, 0.4377], ["C", "2a", 0.2656, 0.9394, 0.5027], ["C", "2a", 0.3193, 0.0782, 0.5178], ["C", "2a", 0.3209, 0.0456, 0.9233], ["C", "2a", 0.3347, 0.5313, 0.2123], ["C", "2a", 0.349, 0.4973, 0.7036], ["C", "2a", 0.3876, 0.9176, 0.8793], ["C", "2a", 0.398, 0.6592, 0.1686], ["C", "2a", 0.4306, 0.1654, 0.8989], ["C", "2a", 0.4399, 0.4109, 0.1882], ["H", "2a", 0.0061, 0.219, 0.2846], ["H", "2a", 0.0748, 0.793, 0.3994], ["H", "2a", 0.1082, 0.1637, 0.005], ["H", "2a", 0.1454, 0.6334, 0.8915], ["H", "2a", 0.1474, 0.3441, 0.7712], ["H", "2a", 0.2659, 0.2861, 0.4489], ["H", "2a", 0.2892, 0.4919, 0.9501], ["H", "2a", 0.3055, 0.8244, 0.8983], ["H", "2a", 0.3372, 0.8607, 0.5643], ["H", "2a", 0.3131, 0.7524, 0.1857], ["H", "2a", 0.3579, 0.6099, 0.6915], ["H", "2a", 0.3587, 0.4508, 0.6092], ["H", "2a", 0.381, 0.2644, 0.9347], ["H", "2a", 0.3883, 0.3114, 0.2216], ["H", "2a", 0.4331, 0.109, 0.5908], ["H", "2a", 0.4797, 0.4643, 0.7646], ["O", "2a", 0.0369, 0.8399, 0.0085], ["N", "2a", 0.15, 0.063, 0.9922], ["Br", "2a", 0.1029, 0.5217, 0.3077]], "relaxed_in": "r²SCAN+rVV10", "starting_structure": "a measured one from the Crystallography Open Database"}, "ground_state": {"method": "r²SCAN+rVV10", "program": "dft", "energy_above_hull_meV_per_atom": 180, "magnetic_order": "none"}, "notes_on_the_results": {"notes": ["Among the atoms of Br, Vzz lies along 2 different directions.", "By Löwdin's projections, Br's p orbital along the axis of Vzz holds 1.19 electrons, and the two across it 1.94 each on average. These counts move charge from anions to cations, so they compare only between sites with like neighbours, and to about 0.03 electron. In our tests such counts followed large changes of a gradient, but not always those of about 10%.", "Where the asymmetry is near 1, Vzz's sign and axis say little."]}, "run_times": {"this_property": ["r²SCAN+rVV10 single point with electric field gradients (70 atoms, 60 k-points): 30 s on 16 vCPUs (AMD EPYC).", "r²SCAN+rVV10 single point (70 atoms, 60 k-points): 61 s on 16 vCPUs (AMD EPYC).", "Together these used 24 vCPU-minutes."]}}